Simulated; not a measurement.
{"formula": "Pd7BiSb2", "space_group": "I4/mmm", "property": "relaxed structure and formation energy", "method": {"name": "r²SCAN", "program": "dft", "known_error": "On compounds other than oxides and halides in our tests, it missed measured formation enthalpies by 0.06 eV per atom and volumes by 1.6% on average. Its competing phases and elements may have used any of our builds. Put on one zero, their energies agreed within 0.13 meV per atom in nine of ten, but about one magnetic run in fifty ended in another state."}, "notes": ["A learned potential took the relaxation's first steps, and DFT finished it. No distortion of lower symmetry was looked for, except any that an order of spins or orbitals brings, so the crystal may be unstable against one.", "The values with spin–orbit coupling rest on a further run, with no atom moved. All the others leave it out. In our tests on four compounds of Pb, formation energies lay 0.12 eV per atom below measured enthalpies on average without the coupling, and 0.03 below with it.", "The hull is built from a list of measured and predicted phases of these elements, in the same method. Most of those were relaxed by a learned potential and then loosely by DFT, which in a few left the potential's cell as it was.", "In our tests the cohesive energies of 22 transition metals missed by 0.4 eV per atom on average, and a compound carries its elements' errors in proportion.", "Without spin–orbit coupling, which lowers free atoms of Tl, Pb, Bi and Po, the cohesive energy is too high.", "The states at the Fermi level are averaged over about 0.1 eV.", "A label such as Pd1 counts that element's sites, in the structure's order.", "The formation energy is relative to fcc Pd (ferromagnetic in r²SCAN, unlike the real metal; the moments lower that metal by about 10 meV per Pd atom), rhombohedral Bi and rhombohedral Sb.", "Our list of phases has no other structure of this formula, so none was compared."], "structure": {"cell": {"a": 4.11, "c": 21.896}, "sites": [["Pd", "2a", 0, 0, 0], ["Pd", "4d", 0, 0.5, 0.25], ["Pd", "8g", 0, 0.5, 0.0946], ["Bi", "2b", 0, 0, 0.5], ["Sb", "4e", 0, 0, 0.1704]], "relaxed_in": "r²SCAN", "before_relaxation": {"source": "a calculated one from the Alexandria database", "space_group": "I4/mmm", "cell": {"a": 4.114, "c": 22.431}, "sites": [["Pd", "2a", 0, 0, 0], ["Pd", "4d", 0, 0.5, 0.25], ["Pd", "8g", 0, 0.5, 0.0952], ["Bi", "2b", 0, 0, 0.5], ["Sb", "4e", 0, 0, 0.1706]]}}, "values": {"formation_energy_eV_per_atom": -0.332, "energy_above_hull_meV_per_atom": 71, "cohesive_energy_eV_per_atom": 3.94, "band_gap_eV": 0.0, "states_at_fermi_level_per_eV_per_atom": 0.58, "unenhanced_sommerfeld_coefficient_mJ_per_K2_per_mol_of_atoms": 1.37, "density_g_per_cm3": 10.75, "volume_Å3_per_atom": 18.49, "magnetic_order": "none", "formation_energy_with_spin_orbit_eV_per_atom": -0.305, "band_gap_with_spin_orbit_eV": 0.0, "states_at_fermi_level_with_spin_orbit_per_eV_per_atom": 0.58, "dimensions_of_bonding": 3, "is_polar": false, "nearest_neighbours_Å": {"Pd–Sb": 2.64, "Pd–Bi": 2.91}, "neighbours": {"Pd1": "4 Bi at 2.91 Å and 8 Pd at 2.92 Å [cuboctahedron]", "Pd2": "4 Sb at 2.69 Å and 6 Pd (4 at 2.91 and 2 at 3.40 Å)", "Pd3": "2 Sb at 2.64 Å (102° apart), 7 Pd (4 at 2.91, 2 at 2.92 and 1 at 3.40 Å) and 2 Bi at 2.92 Å", "Bi": "12 Pd (4 at 2.91 and 8 at 2.92 Å) [cuboctahedron]", "Sb": "8 Pd (4 at 2.64 and 4 at 2.69 Å) [cube]"}, "lowest_mixture_of_other_formulas": [{"formula": "Pd20Sb7", "space_group": "R-3", "share_of_atoms": 0.771, "formation_energy_eV_per_atom": -0.439, "structure_is_from": "the Materials Project"}, {"formula": "PdBi", "space_group": "P6_3/mmc", "share_of_atoms": 0.162, "formation_energy_eV_per_atom": -0.298, "structure_is_from": "the Materials Project"}, {"formula": "Pd5Bi2", "space_group": "C2/m", "share_of_atoms": 0.067, "formation_energy_eV_per_atom": -0.256, "structure_is_from": "the Materials Project"}], "energy_above_that_mixture_meV_per_atom": 71}, "notes_on_the_results": {"notes": ["No lower state came from starting with parallel spins."]}, "run_times": {"relaxation_and_ground_state": ["The learned potential PET-MAD, first guess at the structure, which DFT may not use (10 atoms): 14 s on 4 vCPUs (AMD EPYC).", "r²SCAN single point, 5 runs (10 atoms): from 10 s (243 k-points, light settings) to 21 s (576 k-points) on 4 vCPUs (AMD EPYC), summing to 79 s.", "r²SCAN relaxation (10 atoms, 243 k-points, 7 steps): 11 s on 16 vCPUs (AMD EPYC).", "r²SCAN single point with band energies (10 atoms, 256 k-points, bands at 119 k-points): 8 s on 16 vCPUs (AMD EPYC).", "r²SCAN single point with density of states (10 atoms, 147 k-points, 1,176-point k-mesh for the density of states): 26 s on 4 vCPUs (AMD EPYC).", "r²SCAN+SOC single point with density of states (10 atoms, 147 k-points, 1,176-point k-mesh for the density of states): 27 s on 16 vCPUs (AMD EPYC).", "Together these used 20 vCPU-minutes."]}}